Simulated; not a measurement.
{"material": "amorphous Hf₀.₆Al₀.₄O₁.₈ on Ge", "family": "amorphous insulators on silicon, germanium and other cubic channels", "design": {"channel": "Ge", "host": "Hf", "guest": "Al", "share": 0.4, "nitrogen": 0}, "what": "one periodic stack of amorphous Hf₀.₆Al₀.₄O₁.₈ and Ge(001), with two interfaces", "formula": "Al18Hf27Ge88O97", "method": "A stack is periodic, with two abrupt interfaces on Ge(001), and has no native oxide, interlayer, hydrogen or fixed charge. The insulator has just enough extra anions to take the electrons of the faces' cut bonds. The insulator was melted and quenched between the faces by the learned potential PET-MAD, with every mass set to 25 u, under restraints that keep the channel whole, its back bonds free of anions, the anions apart and the film unpolarised. Then r²SCAN relaxed it for up to about eight steps at one k-point, with the channel's inner planes held, and lined up the two sides by the potentials at their atoms. The insulator's edges are medians over 6 cells of the glass alone, which PET-MAD quenched and r²SCAN relaxed. They are from PBE0 with 1/ε∞ of exact exchange, in one snapshot of PET-MAD's zero-point and 300 K vibrations. The channel's edges are HSE06's at r²SCAN's lattice, with the valence edge raised as spin–orbit coupling raises r²SCAN's. The code is our DFT code, but for the channel's lattice and spin–orbit shift and the glass's ε∞, which are VASP's.", "check_against_measurements": {"summary": "This method failed its check, against internal photoemission from one group on 12 channels and photoemission from seven groups on silicon. Between channels, a change in the insulator's conduction edge over the channel's valence edge was 0.68 eV off (root mean square), where 0.5 was allowed and predicting no change gives 0.70. A change of insulator was 0.69 eV off for electrons, against 0.64, and 0.87 for holes, against 0.92. Without silica, both were about twice as far off as predicting no change. Against internal photoemission, the conduction edges of insulators other than silica lay 0.5 eV too low on silicon, on average, and 0.5 eV too high on germanium. Barriers for holes were 0.7 eV too high on average, and Al₂O₃'s and HfO₂'s on silicon 0.9 to 2.3 eV too high. Nine of the alloy channels weren't compared, SiGe among them. The channel's gap, which the barrier for electrons subtracts, is unchecked, as are the density, the permittivity and the bonds.", "properties": {}}, "caveats": ["The potential feels no long-range field, and it sets where the ions near the interface end up, and so the interface's dipole. Melting eight pairs again in r²SCAN moved their mean barriers by up to 0.7 eV, and the standard errors leave that out.", "A stack has a gap if r²SCAN gives it over 0.3 eV at its one k-point. The others are averaged in, and the mean is unsound if they are the majority.", "By our own rule, a cell is partly crystallised if its cations' strongest Bragg peak is over half a perfect crystal's. Glassy ones have 0.15 to 0.4 of it, and some lie between.", "The hybrid's gaps of these glasses can miss those of real films by about 2 eV either way. Silica's is 9.9 eV against a measured 8.9 (Afanas'ev and Stesmans, 2000)."], "against_photoemission": "This very pair wasn't compared. In the check's HfO₂ on Ge, the insulator's conduction edge over the channel's valence edge is 0.52 eV above one group's measured value, and the barrier for holes is within 0.1 eV of what follows from that group's gap of the insulator. This design may miss by another amount.", "this_stack": {"electron_barrier_ev": 2.528, "hole_barrier_ev": 3.441, "r2scan_gap_at_one_k_point_ev": 0.856}, "mean_of_all_stacks": {"electron_barrier_ev": 2.823, "hole_barrier_ev": 3.141, "percent_with_a_gap": 100.0}, "partly_crystallised": false, "strongest_bragg_peak_of_the_cations": 0.28, "mean_atom_of_the_channel_faces": {"bonds_to_insulator_anions": 2.125, "bonds_to_insulator_cations": 0.0, "bonds_along_the_face": 0.0, "share_with_under_four_bonds": 0.0}, "largest_force_left_ev_angstrom": 0.16, "quench_ps": 13.8, "structure_from_learned_potential": {"lattice_angstrom": [[11.361, 0.0, 0.0], [0.0, 11.361, 0.0], [0.0, 0.0, 29.989]], "sites_fractional": [["Ge", 0.0026, 0.9924, 0.4769], ["Ge", 0.2733, 0.2834, 0.4721], ["Ge", 0.9722, 0.466, 0.4803], ["Ge", 0.2709, 0.7882, 0.4722], ["Ge", 0.4736, 0.0054, 0.482], ["Ge", 0.7557, 0.2775, 0.4609], ["Ge", 0.4848, 0.4962, 0.4717], ["Ge", 0.7938, 0.7723, 0.4798], ["Ge", 0.1206, 0.3824, 0.4283], ["Ge", 0.3751, 0.1328, 0.4265], ["Ge", 0.128, 0.8855, 0.4245], ["Ge", 0.3732, 0.6366, 0.4274], ["Ge", 0.6225, 0.3967, 0.4195], ["Ge", 0.8843, 0.1283, 0.4283], ["Ge", 0.6297, 0.8797, 0.4372], ["Ge", 0.8882, 0.6269, 0.4302], ["Ge", 0.0045, 0.2515, 0.3796], ["Ge", 0.2531, 0.0064, 0.3785], ["Ge", 0.0064, 0.752, 0.3799], ["Ge", 0.2497, 0.5063, 0.3806], ["Ge", 0.5029, 0.2547, 0.3785], ["Ge", 0.7515, 0.0015, 0.3832], ["Ge", 0.5064, 0.7569, 0.3825], ["Ge", 0.7596, 0.5142, 0.3781], ["Ge", 0.125, 0.125, 0.3315], ["Ge", 0.375, 0.375, 0.3315], ["Ge", 0.125, 0.625, 0.3315], ["Ge", 0.375, 0.875, 0.3315], ["Ge", 0.625, 0.125, 0.3315], ["Ge", 0.875, 0.375, 0.3315], ["Ge", 0.625, 0.625, 0.3315], ["Ge", 0.875, 0.875, 0.3315], ["Ge", 0.0, 0.0, 0.2841], ["Ge", 0.25, 0.25, 0.2841], ["Ge", 0.0, 0.5, 0.2841], ["Ge", 0.25, 0.75, 0.2841], ["Ge", 0.5, 0.0, 0.2841], ["Ge", 0.75, 0.25, 0.2841], ["Ge", 0.5, 0.5, 0.2841], ["Ge", 0.75, 0.75, 0.2841], ["Ge", 0.125, 0.375, 0.2368], ["Ge", 0.375, 0.125, 0.2368], ["Ge", 0.125, 0.875, 0.2368], ["Ge", 0.375, 0.625, 0.2368], ["Ge", 0.625, 0.375, 0.2368], ["Ge", 0.875, 0.125, 0.2368], ["Ge", 0.625, 0.875, 0.2368], ["Ge", 0.875, 0.625, 0.2368], ["Ge", 0.0, 0.25, 0.1894], ["Ge", 0.25, 0.0, 0.1894], ["Ge", 0.0, 0.75, 0.1894], ["Ge", 0.25, 0.5, 0.1894], ["Ge", 0.5, 0.25, 0.1894], ["Ge", 0.75, 0.0, 0.1894], ["Ge", 0.5, 0.75, 0.1894], ["Ge", 0.75, 0.5, 0.1894], ["Ge", 0.125, 0.125, 0.1421], ["Ge", 0.375, 0.375, 0.1421], ["Ge", 0.125, 0.625, 0.1421], ["Ge", 0.375, 0.875, 0.1421], ["Ge", 0.625, 0.125, 0.1421], ["Ge", 0.875, 0.375, 0.1421], ["Ge", 0.625, 0.625, 0.1421], ["Ge", 0.875, 0.875, 0.1421], ["Ge", 0.0014, 0.9997, 0.0941], ["Ge", 0.2537, 0.2541, 0.0936], ["Ge", 0.0011, 0.4999, 0.0938], ["Ge", 0.2579, 0.7432, 0.0916], ["Ge", 0.5, 0.9968, 0.0961], ["Ge", 0.7614, 0.2413, 0.0971], ["Ge", 0.5062, 0.4956, 0.0895], ["Ge", 0.7435, 0.751, 0.0946], ["Ge", 0.135, 0.3845, 0.0454], ["Ge", 0.3821, 0.1251, 0.0487], ["Ge", 0.1226, 0.8681, 0.0479], ["Ge", 0.3882, 0.6279, 0.0378], ["Ge", 0.6466, 0.3591, 0.0478], ["Ge", 0.889, 0.1341, 0.0452], ["Ge", 0.5995, 0.8573, 0.0475], ["Ge", 0.864, 0.6155, 0.0483], ["Ge", 0.0273, 0.2594, 0.9928], ["Ge", 0.2341, 0.0159, 0.0064], ["Ge", 0.9593, 0.7709, 0.0056], ["Ge", 0.2247, 0.537, 0.9934], ["Ge", 0.5432, 0.2115, 0.0024], ["Ge", 0.7382, 0.9969, 0.0152], ["Ge", 0.5096, 0.7217, 0.9732], ["Ge", 0.795, 0.4504, 0.9981], ["Hf", 0.6382, 0.1433, 0.6861], ["Hf", 0.0023, 0.5611, 0.7455], ["O", 0.2816, 0.013, 0.9498], ["O", 0.547, 0.4454, 0.8664], ["Al", 0.3068, 0.4734, 0.7853], ["Hf", 0.3192, 0.935, 0.7444], ["O", 0.6693, 0.6453, 0.7747], ["O", 0.8406, 0.5581, 0.6131], ["O", 0.0673, 0.7259, 0.7377], ["Hf", 0.3603, 0.1515, 0.848], ["O", 0.8309, 0.8814, 0.9897], ["O", 0.3918, 0.3764, 0.4885], ["O", 0.9694, 0.4112, 0.699], ["O", 0.915, 0.3498, 0.6195], ["O", 0.0267, 0.6355, 0.5883], ["O", 0.7674, 0.0331, 0.6564], ["Hf", 0.5636, 0.0167, 0.7809], ["Hf", 0.8113, 0.4534, 0.6651], ["O", 0.922, 0.4396, 0.7834], ["O", 0.3596, 0.7196, 0.5954], ["O", 0.7359, 0.1, 0.5681], ["O", 0.3355, 0.2996, 0.7879], ["O", 0.4714, 0.8518, 0.9474], ["Hf", 0.1605, 0.3894, 0.8862], ["Al", 0.9815, 0.4777, 0.59], ["O", 0.8129, 0.7063, 0.5319], ["Al", 0.4675, 0.748, 0.8144], ["Hf", 0.0136, 0.843, 0.7906], ["O", 0.6822, 0.1957, 0.8882], ["O", 0.2948, 0.5122, 0.5625], ["O", 0.9525, 0.1073, 0.8874], ["O", 0.0886, 0.0161, 0.5239], ["O", 0.996, 0.3574, 0.8588], ["Hf", 0.6049, 0.2033, 0.5605], ["Hf", 0.2544, 0.4789, 0.6834], ["O", 0.7297, 0.4797, 0.947], ["O", 0.6995, 0.0316, 0.7367], ["O", 0.5284, 0.562, 0.5216], ["O", 0.5877, 0.6788, 0.8467], ["O", 0.218, 0.0856, 0.7267], ["O", 0.3443, 0.2619, 0.6001], ["Hf", 0.4789, 0.5511, 0.5855], ["Hf", 0.3439, 0.2143, 0.7319], ["Hf", 0.8286, 0.9057, 0.7024], ["Hf", 0.6591, 0.581, 0.9024], ["O", 0.3965, 0.461, 0.6409], ["O", 0.5012, 0.8963, 0.6384], ["O", 0.9344, 0.9238, 0.5856], ["O", 0.0999, 0.7789, 0.8464], ["Al", 0.9003, 0.964, 0.8886], ["O", 0.8792, 0.9012, 0.4882], ["O", 0.9217, 0.7924, 0.6594], ["Al", 0.7834, 0.8, 0.9373], ["Hf", 0.4325, 0.4191, 0.9188], ["O", 0.9713, 0.1687, 0.6995], ["O", 0.0227, 0.028, 0.795], ["O", 0.0743, 0.1215, 0.613], ["Hf", 0.3378, 0.8794, 0.6219], ["O", 0.2342, 0.2495, 0.5306], ["O", 0.6634, 0.7143, 0.9548], ["O", 0.4938, 0.3046, 0.9597], ["O", 0.1766, 0.5054, 0.7462], ["Hf", 0.8748, 0.7382, 0.5925], ["O", 0.2242, 0.3003, 0.6875], ["O", 0.2644, 0.468, 0.94], ["O", 0.1462, 0.8392, 0.6087], ["O", 0.3881, 0.4678, 0.7298], ["O", 0.8385, 0.8272, 0.7613], ["Hf", 0.6705, 0.2969, 0.8368], ["Al", 0.4682, 0.3153, 0.6333], ["O", 0.8517, 0.5917, 0.7074], ["O", 0.1021, 0.0938, 0.9883], ["O", 0.4232, 0.5965, 0.7994], ["O", 0.7504, 0.2873, 0.6984], ["Al", 0.0854, 0.9847, 0.5824], ["O", 0.0137, 0.94, 0.7151], ["O", 0.2472, 0.8045, 0.9094], ["Al", 0.2451, 0.369, 0.5742], ["O", 0.1635, 0.1993, 0.8594], ["O", 0.7526, 0.9472, 0.9119], ["O", 0.4609, 0.1045, 0.5355], ["O", 0.8199, 0.2358, 0.8044], ["O", 0.9289, 0.734, 0.948], ["O", 0.6902, 0.7808, 0.6896], ["O", 0.4662, 0.8507, 0.766], ["Al", 0.7966, 0.9893, 0.5996], ["O", 0.8484, 0.3749, 0.4913], ["O", 0.6449, 0.5128, 0.6943], ["O", 0.6471, 0.233, 0.4986], ["Al", 0.0624, 0.0845, 0.7396], ["Hf", 0.0525, 0.258, 0.6495], ["Al", 0.5725, 0.5435, 0.8109], ["Hf", 0.9223, 0.5179, 0.8474], ["O", 0.5966, 0.4109, 0.7798], ["O", 0.1939, 0.7269, 0.5173], ["O", 0.7289, 0.8469, 0.6023], ["O", 0.0998, 0.2614, 0.9387], ["O", 0.3912, 0.8352, 0.8511], ["O", 0.3736, 0.0636, 0.7892], ["O", 0.1328, 0.6533, 0.9761], ["O", 0.0537, 0.5589, 0.8918], ["Hf", 0.8953, 0.2915, 0.7446], ["Hf", 0.198, 0.6611, 0.5769], ["O", 0.2308, 0.4703, 0.8365], ["O", 0.6344, 0.0924, 0.9738], ["O", 0.5015, 0.2949, 0.6944], ["O", 0.5555, 0.1744, 0.6274], ["O", 0.2659, 0.8677, 0.6842], ["Hf", 0.9981, 0.1927, 0.8317], ["Hf", 0.091, 0.7299, 0.9135], ["O", 0.8887, 0.8783, 0.8409], ["O", 0.5585, 0.3757, 0.5883], ["O", 0.9357, 0.6531, 0.8034], ["O", 0.0313, 0.4601, 0.5341], ["Al", 0.3224, 0.1418, 0.5626], ["Al", 0.7078, 0.6457, 0.7188], ["Hf", 0.7511, 0.77, 0.8203], ["O", 0.5843, 0.6538, 0.6164], ["O", 0.1761, 0.6305, 0.6599], ["Al", 0.3725, 0.9179, 0.9099], ["O", 0.4791, 0.0822, 0.7181], ["O", 0.9151, 0.3673, 0.978], ["O", 0.2709, 0.0136, 0.5858], ["O", 0.3698, 0.8938, 0.4975], ["Al", 0.6147, 0.7937, 0.6365], ["O", 0.7527, 0.4757, 0.8527], ["O", 0.034, 0.9209, 0.917], ["Al", 0.5403, 0.4268, 0.7247], ["Hf", 0.1271, 0.0807, 0.917], ["O", 0.2092, 0.8724, 0.7868], ["O", 0.6432, 0.9039, 0.8205], ["Al", 0.6292, 0.0652, 0.9122], ["O", 0.4767, 0.0488, 0.892], ["Al", 0.2367, 0.8552, 0.8479], ["O", 0.1314, 0.4051, 0.6131], ["O", 0.0501, 0.2341, 0.7693], ["O", 0.791, 0.6993, 0.884], ["Hf", 0.095, 0.791, 0.6761], ["O", 0.2554, 0.007, 0.8697], ["O", 0.342, 0.2997, 0.8852], ["O", 0.5541, 0.1742, 0.8137], ["O", 0.4921, 0.588, 0.9352]]}, "structure_after_r2scan": {"lattice_angstrom": [[11.361, 0.0, 0.0], [0.0, 11.361, 0.0], [0.0, 0.0, 29.989]], "sites_fractional": [["Ge", 0.9965, 0.9863, 0.4766], ["Ge", 0.2718, 0.2746, 0.4709], ["Ge", 0.977, 0.4761, 0.4769], ["Ge", 0.2639, 0.7782, 0.4659], ["Ge", 0.4596, 0.9916, 0.4781], ["Ge", 0.7617, 0.2816, 0.4667], ["Ge", 0.4815, 0.4866, 0.4716], ["Ge", 0.7867, 0.7681, 0.4776], ["Ge", 0.1235, 0.3812, 0.4282], ["Ge", 0.3701, 0.1267, 0.4246], ["Ge", 0.1227, 0.8849, 0.4226], ["Ge", 0.3741, 0.6277, 0.4257], ["Ge", 0.6253, 0.3895, 0.4219], ["Ge", 0.8801, 0.1282, 0.4309], ["Ge", 0.6249, 0.8763, 0.4371], ["Ge", 0.8815, 0.6274, 0.4279], ["Ge", 0.0014, 0.2499, 0.3803], ["Ge", 0.2497, 0.0033, 0.3764], ["Ge", 0.0027, 0.7499, 0.3783], ["Ge", 0.2486, 0.503, 0.3789], ["Ge", 0.5021, 0.2524, 0.3786], ["Ge", 0.7497, 0.0008, 0.3835], ["Ge", 0.5047, 0.7544, 0.3814], ["Ge", 0.7555, 0.5087, 0.3774], ["Ge", 0.125, 0.125, 0.3315], ["Ge", 0.375, 0.375, 0.3315], ["Ge", 0.125, 0.625, 0.3315], ["Ge", 0.375, 0.875, 0.3315], ["Ge", 0.625, 0.125, 0.3315], ["Ge", 0.875, 0.375, 0.3315], ["Ge", 0.625, 0.625, 0.3315], ["Ge", 0.875, 0.875, 0.3315], ["Ge", 0.0, 0.0, 0.2841], ["Ge", 0.25, 0.25, 0.2841], ["Ge", 0.0, 0.5, 0.2841], ["Ge", 0.25, 0.75, 0.2841], ["Ge", 0.5, 0.0, 0.2841], ["Ge", 0.75, 0.25, 0.2841], ["Ge", 0.5, 0.5, 0.2841], ["Ge", 0.75, 0.75, 0.2841], ["Ge", 0.125, 0.375, 0.2368], ["Ge", 0.375, 0.125, 0.2368], ["Ge", 0.125, 0.875, 0.2368], ["Ge", 0.375, 0.625, 0.2368], ["Ge", 0.625, 0.375, 0.2368], ["Ge", 0.875, 0.125, 0.2368], ["Ge", 0.625, 0.875, 0.2368], ["Ge", 0.875, 0.625, 0.2368], ["Ge", 0.0, 0.25, 0.1894], ["Ge", 0.25, 0.0, 0.1894], ["Ge", 0.0, 0.75, 0.1894], ["Ge", 0.25, 0.5, 0.1894], ["Ge", 0.5, 0.25, 0.1894], ["Ge", 0.75, 0.0, 0.1894], ["Ge", 0.5, 0.75, 0.1894], ["Ge", 0.75, 0.5, 0.1894], ["Ge", 0.125, 0.125, 0.1421], ["Ge", 0.375, 0.375, 0.1421], ["Ge", 0.125, 0.625, 0.1421], ["Ge", 0.375, 0.875, 0.1421], ["Ge", 0.625, 0.125, 0.1421], ["Ge", 0.875, 0.375, 0.1421], ["Ge", 0.625, 0.625, 0.1421], ["Ge", 0.875, 0.875, 0.1421], ["Ge", 0.0007, 0.9985, 0.0937], ["Ge", 0.2544, 0.2524, 0.0938], ["Ge", 0.0008, 0.4985, 0.0945], ["Ge", 0.2561, 0.7415, 0.0912], ["Ge", 0.4985, 0.9977, 0.0956], ["Ge", 0.7596, 0.2407, 0.0963], ["Ge", 0.505, 0.4929, 0.0904], ["Ge", 0.7405, 0.7528, 0.0952], ["Ge", 0.1278, 0.3749, 0.0464], ["Ge", 0.3775, 0.1228, 0.0466], ["Ge", 0.1176, 0.8628, 0.0468], ["Ge", 0.3817, 0.6153, 0.0378], ["Ge", 0.6384, 0.3555, 0.0474], ["Ge", 0.8818, 0.1266, 0.0437], ["Ge", 0.5896, 0.8504, 0.0473], ["Ge", 0.8591, 0.6133, 0.0503], ["Ge", 0.0166, 0.2517, 0.9949], ["Ge", 0.2294, 0.0078, 0.0058], ["Ge", 0.947, 0.7682, 0.0068], ["Ge", 0.2159, 0.5218, 0.9944], ["Ge", 0.5327, 0.2151, 0.9985], ["Ge", 0.7279, 0.9893, 0.0166], ["Ge", 0.4952, 0.6965, 0.9724], ["Ge", 0.7881, 0.45, 0.0008], ["Hf", 0.622, 0.1321, 0.6858], ["Hf", 0.9969, 0.5497, 0.7406], ["O", 0.2706, 0.9937, 0.9489], ["O", 0.5355, 0.4259, 0.864], ["Al", 0.3017, 0.464, 0.7903], ["Hf", 0.2905, 0.9126, 0.7427], ["O", 0.653, 0.626, 0.7747], ["O", 0.8253, 0.5476, 0.6107], ["O", 0.0397, 0.7208, 0.7407], ["Hf", 0.3592, 0.1189, 0.8506], ["O", 0.819, 0.8698, 0.991], ["O", 0.4001, 0.3554, 0.4852], ["O", 0.9522, 0.3946, 0.6966], ["O", 0.896, 0.3411, 0.6173], ["O", 0.0212, 0.6346, 0.596], ["O", 0.7357, 0.0144, 0.655], ["Hf", 0.542, 0.9966, 0.7773], ["Hf", 0.7923, 0.4412, 0.6638], ["O", 0.9116, 0.4303, 0.78], ["O", 0.3047, 0.6867, 0.5934], ["O", 0.6907, 0.065, 0.5639], ["O", 0.3247, 0.2989, 0.7825], ["O", 0.4551, 0.828, 0.9485], ["Hf", 0.1406, 0.3684, 0.888], ["Al", 0.9658, 0.4713, 0.5903], ["O", 0.8078, 0.701, 0.5297], ["Al", 0.4696, 0.7457, 0.8144], ["Hf", 0.9927, 0.829, 0.7924], ["O", 0.6679, 0.1769, 0.8874], ["O", 0.2797, 0.4784, 0.5526], ["O", 0.9367, 0.0923, 0.8867], ["O", 0.0712, 0.001, 0.5269], ["O", 0.9889, 0.3432, 0.8535], ["Hf", 0.5807, 0.1909, 0.5596], ["Hf", 0.2367, 0.4647, 0.6897], ["O", 0.7273, 0.4661, 0.9481], ["O", 0.6842, 0.02, 0.7376], ["O", 0.5116, 0.5544, 0.5226], ["O", 0.5795, 0.6572, 0.8482], ["O", 0.1956, 0.0647, 0.7238], ["O", 0.327, 0.2351, 0.6002], ["Hf", 0.4508, 0.5319, 0.5845], ["Hf", 0.3242, 0.1934, 0.7328], ["Hf", 0.8042, 0.8916, 0.7031], ["Hf", 0.6476, 0.5592, 0.9033], ["O", 0.3557, 0.4416, 0.6381], ["O", 0.4647, 0.8669, 0.6398], ["O", 0.8987, 0.9143, 0.5854], ["O", 0.0797, 0.7632, 0.8476], ["Al", 0.8845, 0.9497, 0.8899], ["O", 0.8698, 0.898, 0.484], ["O", 0.8899, 0.7764, 0.6595], ["Al", 0.7692, 0.7811, 0.9387], ["Hf", 0.4044, 0.4055, 0.9105], ["O", 0.9497, 0.1559, 0.6973], ["O", 0.0025, 0.0129, 0.7927], ["O", 0.0574, 0.1156, 0.6115], ["Hf", 0.3024, 0.8504, 0.6207], ["O", 0.2263, 0.2325, 0.528], ["O", 0.6505, 0.694, 0.9573], ["O", 0.4862, 0.3106, 0.9561], ["O", 0.1648, 0.4898, 0.7576], ["Hf", 0.8545, 0.7264, 0.5925], ["O", 0.2007, 0.2908, 0.6895], ["O", 0.246, 0.4448, 0.9421], ["O", 0.1094, 0.855, 0.616], ["O", 0.3771, 0.4777, 0.7293], ["O", 0.8159, 0.8152, 0.7619], ["Hf", 0.6535, 0.2787, 0.8363], ["Al", 0.4437, 0.3016, 0.6337], ["O", 0.8332, 0.5758, 0.7063], ["O", 0.0987, 0.0855, 0.9876], ["O", 0.4116, 0.5891, 0.8014], ["O", 0.7325, 0.2756, 0.698], ["Al", 0.0455, 0.9762, 0.5847], ["O", 0.9869, 0.9267, 0.7121], ["O", 0.2323, 0.7834, 0.9087], ["Al", 0.2322, 0.344, 0.5747], ["O", 0.1442, 0.1829, 0.8601], ["O", 0.7373, 0.9307, 0.9139], ["O", 0.4458, 0.0959, 0.5291], ["O", 0.8044, 0.2249, 0.8039], ["O", 0.9176, 0.7201, 0.9501], ["O", 0.6638, 0.7643, 0.691], ["O", 0.4411, 0.8392, 0.763], ["Al", 0.7561, 0.9659, 0.5986], ["O", 0.8667, 0.3754, 0.4923], ["O", 0.6271, 0.4968, 0.6934], ["O", 0.6648, 0.2612, 0.5111], ["Al", 0.0399, 0.0681, 0.7364], ["Hf", 0.0327, 0.2502, 0.6486], ["Al", 0.5561, 0.5279, 0.8107], ["Hf", 0.9085, 0.5005, 0.8441], ["O", 0.5781, 0.3938, 0.779], ["O", 0.1732, 0.712, 0.507], ["O", 0.6986, 0.8198, 0.6027], ["O", 0.0769, 0.2512, 0.9385], ["O", 0.3775, 0.8198, 0.8511], ["O", 0.3505, 0.0523, 0.786], ["O", 0.1257, 0.6373, 0.9758], ["O", 0.0431, 0.5395, 0.8891], ["Hf", 0.8795, 0.28, 0.7438], ["Hf", 0.1689, 0.6163, 0.5593], ["O", 0.2646, 0.4439, 0.85], ["O", 0.622, 0.0869, 0.974], ["O", 0.4726, 0.286, 0.6945], ["O", 0.5451, 0.1703, 0.6275], ["O", 0.2401, 0.8286, 0.686], ["Hf", 0.9837, 0.1733, 0.8299], ["Hf", 0.076, 0.7097, 0.9142], ["O", 0.8648, 0.8671, 0.8419], ["O", 0.5301, 0.3669, 0.5895], ["O", 0.9092, 0.6433, 0.8045], ["O", 0.0284, 0.4928, 0.5333], ["Al", 0.3079, 0.1194, 0.5598], ["Al", 0.6897, 0.6289, 0.7186], ["Hf", 0.7383, 0.7464, 0.8208], ["O", 0.5459, 0.6345, 0.6193], ["O", 0.109, 0.5885, 0.679], ["Al", 0.3586, 0.8929, 0.9103], ["O", 0.467, 0.0712, 0.7171], ["O", 0.9156, 0.374, 0.9845], ["O", 0.2745, 0.9897, 0.5841], ["O", 0.3589, 0.88, 0.495], ["Al", 0.5841, 0.7724, 0.6388], ["O", 0.7436, 0.4532, 0.8541], ["O", 0.0195, 0.9078, 0.9177], ["Al", 0.5202, 0.4153, 0.7244], ["Hf", 0.114, 0.0654, 0.917], ["O", 0.1886, 0.8561, 0.7883], ["O", 0.6066, 0.8646, 0.816], ["Al", 0.6183, 0.0482, 0.9138], ["O", 0.469, 0.021, 0.8931], ["Al", 0.2212, 0.8337, 0.848], ["O", 0.1102, 0.3899, 0.6074], ["O", 0.0324, 0.2167, 0.7672], ["O", 0.7767, 0.6836, 0.8867], ["Hf", 0.063, 0.7696, 0.6749], ["O", 0.2407, 0.9871, 0.8698], ["O", 0.3358, 0.2522, 0.8909], ["O", 0.5358, 0.1481, 0.8154], ["O", 0.478, 0.5679, 0.9338]]}, "definitions": "The barrier for holes is the channel's valence edge less the insulator's, and that for electrons is the insulator's conduction edge less the channel's. By our own rule, the glass's valence edge passes over one filled level for every 20 anions, which in oxides usually puts it 0.2 to 0.7 eV under the highest, and with nitrogen can put it further. Its conduction edge passes over up to as many empty levels that are spread over fewer than ten atoms.", "run_times": ["r²SCAN and HSE06 on the channel's crystal in our DFT code (8 atoms): 44 s on 16 vCPUs (Intel Xeon).", "melt, quench and vibrations of the glass with PET-MAD, 6 runs (112 atoms): 1,629 to 2,533 s each on 4 vCPUs (AMD EPYC).", "r²SCAN relaxation of the glass in our DFT code, 6 runs (112 atoms): 223 to 724 s each on 16 vCPUs (AMD EPYC, Intel Xeon).", "levels of the glass in our DFT code, once with HSE06 and twice with dielectric-dependent PBE0, 6 runs (112 atoms): 414 to 774 s each on 16 vCPUs (AMD EPYC, Intel Xeon).", "melt and quench of the insulator on the channel with PET-MAD, 10 runs (230 atoms): 593 to 1,357 s each on 16 vCPUs (AMD EPYC, Intel Xeon).", "r²SCAN relaxation of the stack in our DFT code, 10 runs (230 atoms): 301 to 715 s each on 16 vCPUs (AMD EPYC, Intel Xeon)."]}